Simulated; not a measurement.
{"material": "amorphous Ge₄₉S₅₁", "family": "selector and phase-change alloys", "design": {"base": "S", "second": "Ge", "second_percent": 49, "third": null, "third_percent": 0, "fourth": null, "fourth_percent": 0}, "nominal_atomic_percent": {"Ge": 49.0, "S": 51.0}, "method": "One cell of this glass, which learned potentials quenched from the melt and DFT then relaxed. One cell's values scatter about the glass's. The melts were cooled under a load, which was chosen to bring six trial glasses near their measured densities. So fast a quench leaves more disorder than a real glass has, and the composition may really crystallise or unmix. VASP then calculated the cells in r²SCAN+rVV10 at one k-point, without spin. A cell counts as relaxed if no force is over 0.15 eV/Å. A learned potential proposes how the ions follow a strain or a field, and directions in which it slides are pinned. That can leave one cell's modulus a fifth too high. The moduli are Voigt's averages, an upper bound. Neighbours are counted within 0.4 Å of the sum of their covalent radii but not across four-membered rings, and their means are over the atoms. The mean bond length averages each kind of bond's median. The formation energy is from the elements' crystals and molecules, whose runs had their own cutoff and k-meshes, with no correction. The electrons' responses are plain r²SCAN's. The spectrum is of independent electrons on a finer mesh, with the empty bands raised by HSE06's shift. Tauc's line is fitted where α is 100,000 to 400,000 per cm. The index is at 1550 nm, from that spectrum alone. The index leaves out the defects' absorption, below the Tauc gap or under 0.25 eV in r²SCAN. A nearly gapless cell's index can be a fifth from the others'.", "check_against_measurements": {"summary": "Against measurements on chalcogenide films and glasses, this method's mean error, and its root-mean-square error in a change, were: density 3% low and 4% (32 cases, and 1 with no value); Young's modulus 14% low and 20% (32 cases); index 7% high and 11% (18 cases); dielectric constant κ 4% high and 24% (8 cases, and 2 with no value); Tauc gap 22% low and 29% (27 cases). Over amorphous materials of all sorts, they were 1% high and 2% for 50 bond lengths, and 1% high and 13% for 53 coordination numbers. Between like materials the Tauc gap did no better than predicting no change. There were too few cases to judge dielectric constant κ. No formation energy or thermal conductivity was compared.", "properties": {"density": {"bar": "met", "least_change_taken_as_resolved": "10%"}, "Young's modulus": {"bar": "missed, with an error in a change of 20%, against a bar of 13% and 44% for predicting no change", "least_change_taken_as_resolved": "22%"}, "refractive index": {"bar": "missed, with an error in a change of 11%, against a bar of 3.5% and 22% for predicting no change", "least_change_taken_as_resolved": "13%"}, "mean bond length": {"bar": "missed, with an error in a change of 2.7% among films, against a bar of 2% and 22% for predicting no change", "least_change_taken_as_resolved": "4%"}, "mean coordination number": {"bar": "missed, with an error in a change of 13% (15% among films), against a bar of 10% and 69% for predicting no change", "least_change_taken_as_resolved": "17%"}}, "failed": {"Tauc gap, between like materials": "an error in a change of 29%, against a bar of 9% and 24% for predicting no change"}}, "atoms_in_the_cell": {"Ge": 49, "S": 51}, "density_g_per_cm3": 3.722, "youngs_modulus_gpa": 41.756, "mean_coordination": 2.94, "mean_bond_length_angstrom": 2.369, "formation_energy_ev_per_atom": -0.178, "static_dielectric_constant": 18.416, "refractive_index": 3.132, "tauc_gap_ev": 0.987, "bulk_modulus_gpa": 27.197, "shear_modulus_gpa": 16.781, "electronic_dielectric_constant": 9.528, "hse06_gap_between_levels_at_gamma_ev": 0.883, "failures": [], "structure_from_the_learned_potential": {"cubic_cell_side_angstrom": 13.265, "positions_angstrom": {"Ge": [[11.396, 4.068, 11.011], [8.894, 10.126, 7.468], [3.06, 10.495, 11.2], [2.79, 10.661, 6.482], [9.413, 8.045, 0.71], [1.264, 3.933, 8.928], [9.653, 10.276, 12.584], [13.22, 8.684, 7.401], [9.54, 6.677, 4.58], [12.46, 11.038, 7.547], [7.269, 12.783, 1.492], [6.56, 7.486, 11.364], [1.661, 7.181, 4.9], [1.896, 2.015, 11.964], [5.738, 9.465, 0.876], [5.355, 1.271, 1.419], [12.411, 12.855, 9.292], [8.814, 2.642, 1.568], [5.749, 4.283, 8.981], [5.474, 9.191, 6.077], [4.012, 11.093, 8.729], [7.381, 4.219, 5.374], [1.147, 9.219, 0.562], [11.387, 1.292, 7.814], [13.04, 11.377, 12.481], [0.029, 3.818, 1.434], [9.811, 4.926, 8.003], [2.471, 7.105, 1.017], [3.37, 5.311, 12.668], [9.821, 7.831, 9.93], [10.342, 3.093, 3.425], [5.837, 2.254, 5.711], [10.548, 5.742, 0.859], [4.092, 5.262, 2.776], [1.799, 0.625, 7.322], [12.66, 10.149, 3.118], [1.658, 13.055, 12.997], [2.674, 5.589, 10.305], [6.396, 0.104, 6.869], [12.622, 0.66, 1.834], [13.092, 7.429, 9.541], [3.238, 9.078, 4.134], [7.39, 9.348, 3.383], [6.91, 12.892, 10.234], [5.304, 2.411, 12.276], [4.36, 1.488, 3.82], [9.792, 0.261, 6.107], [3.148, 4.199, 5.695], [5.829, 11.632, 5.183]], "S": [[5.815, 9.791, 8.291], [12.563, 5.486, 13.134], [7.146, 1.747, 11.187], [12.761, 7.859, 5.339], [4.318, 3.045, 7.255], [5.539, 4.666, 12.704], [11.916, 11.842, 1.291], [1.637, 5.88, 2.838], [1.801, 10.217, 2.621], [1.371, 5.353, 6.273], [12.09, 2.082, 0.258], [9.193, 0.546, 0.955], [6.756, 2.817, 2.363], [7.363, 5.282, 7.373], [1.363, 12.971, 9.471], [4.978, 0.02, 8.658], [4.62, 5.669, 5.004], [7.802, 8.838, 5.663], [8.272, 0.14, 8.043], [10.189, 2.753, 9.11], [3.691, 2.312, 10.665], [2.458, 2.669, 4.205], [7.145, 7.504, 0.507], [7.66, 11.789, 3.646], [12.536, 5.284, 9.09], [3.726, 12.23, 12.641], [11.881, 1.473, 3.825], [1.682, 7.604, 10.716], [7.423, 11.108, 13.222], [13.262, 2.144, 6.979], [4.689, 8.852, 12.054], [2.308, 3.504, 0.388], [0.234, 2.679, 10.624], [0.818, 11.902, 6.162], [11.675, 8.317, 11.041], [4.298, 7.655, 2.289], [1.572, 0.437, 1.928], [9.115, 4.19, 0.002], [11.421, 12.596, 11.214], [7.645, 5.676, 3.683], [9.511, 3.268, 5.502], [3.936, 12.598, 4.42], [12.47, 8.47, 1.53], [2.209, 8.664, 7.439], [11.157, 5.217, 3.051], [9.189, 5.735, 10.25], [4.486, 6.211, 9.104], [10.675, 11.186, 6.138], [8.33, 9.284, 10.789], [9.588, 8.585, 2.958], [10.188, 8.134, 7.782]]}}, "structure_relaxed_by_dft": {"cubic_cell_side_angstrom": 13.233, "positions_angstrom": {"Ge": [[11.428, 4.032, 10.96], [8.905, 10.17, 7.457], [2.992, 10.474, 11.272], [2.837, 10.7, 6.476], [9.487, 8.087, 0.727], [1.339, 3.845, 8.864], [9.617, 10.353, 12.545], [13.231, 8.666, 7.384], [9.524, 6.683, 4.596], [12.413, 10.993, 7.488], [7.201, 12.778, 1.482], [6.588, 7.492, 11.334], [1.715, 7.212, 4.817], [1.838, 1.901, 12.001], [5.699, 9.456, 0.832], [5.38, 1.326, 1.413], [12.307, 12.811, 9.228], [8.838, 2.664, 1.549], [5.764, 4.222, 8.939], [5.455, 9.082, 6.235], [3.935, 11.107, 8.8], [7.32, 4.217, 5.343], [1.17, 9.259, 0.597], [11.349, 1.284, 7.717], [12.738, 11.299, 12.423], [0.02, 3.789, 1.447], [9.828, 4.956, 7.978], [2.486, 7.104, 0.993], [3.344, 5.253, 12.64], [9.82, 7.861, 9.922], [10.334, 3.115, 3.421], [5.799, 2.252, 5.646], [10.57, 5.762, 0.862], [4.118, 5.222, 2.742], [1.775, 0.593, 7.279], [12.62, 10.049, 3.226], [1.561, 12.881, 13.037], [2.684, 5.542, 10.263], [6.328, 0.08, 6.81], [12.502, 0.628, 1.852], [13.088, 7.378, 9.516], [3.397, 9.072, 4.107], [7.33, 9.293, 3.407], [7.011, 12.901, 10.113], [5.349, 2.387, 12.27], [4.334, 1.466, 3.778], [9.773, 0.268, 5.992], [3.131, 4.185, 5.654], [5.694, 11.548, 5.15]], "S": [[5.77, 9.791, 8.427], [12.572, 5.455, 13.08], [7.208, 1.767, 11.226], [12.775, 7.925, 5.271], [4.235, 2.965, 7.196], [5.539, 4.612, 12.724], [11.782, 11.79, 1.346], [1.656, 5.84, 2.794], [1.81, 10.161, 2.705], [1.366, 5.378, 6.196], [12.006, 2.049, 0.256], [9.146, 0.545, 0.951], [6.796, 2.828, 2.4], [7.345, 5.271, 7.342], [1.298, 12.927, 9.429], [5.02, 0.062, 8.698], [4.674, 5.606, 5.011], [7.784, 8.839, 5.682], [8.25, 0.217, 7.91], [10.162, 2.771, 9.043], [3.703, 2.153, 10.755], [2.46, 2.697, 4.079], [7.171, 7.535, 0.498], [7.565, 11.798, 3.6], [12.563, 5.232, 9.031], [3.694, 12.135, 12.809], [11.882, 1.524, 3.854], [1.706, 7.55, 10.711], [7.362, 11.177, 13.11], [13.222, 2.109, 6.878], [4.669, 8.808, 11.992], [2.281, 3.437, 0.414], [0.253, 2.635, 10.597], [0.794, 11.872, 6.091], [11.69, 8.288, 11.044], [4.322, 7.602, 2.29], [1.486, 0.389, 1.973], [9.085, 4.248, 0.014], [11.217, 12.708, 11.126], [7.618, 5.686, 3.661], [9.416, 3.192, 5.463], [3.839, 12.57, 4.285], [12.474, 8.403, 1.579], [2.235, 8.672, 7.422], [11.152, 5.242, 3.065], [9.192, 5.753, 10.231], [4.537, 6.167, 9.1], [10.655, 11.127, 6.027], [8.337, 9.34, 10.747], [9.586, 8.588, 3.008], [10.173, 8.163, 7.77]]}}, "run_times": ["melt and quench on a learned NEP in LAMMPS, and an anneal on PET-MAD-S 1.6, 6 runs (100 atoms): 829 to 928 s each on 4 vCPUs (Intel Xeon).", "r²SCAN+rVV10 relaxation in VASP, 6 runs (100 atoms): 353 to 1,541 s each on 16 vCPUs (AMD EPYC, Intel Xeon).", "r²SCAN response to a field in VASP, 4 runs (100 atoms): 1,248 to 2,606 s each on 16 vCPUs (AMD EPYC, Intel Xeon).", "r²SCAN+rVV10 force constants in VASP, 4 runs (100 atoms): 432 to 709 s each on 16 vCPUs (AMD EPYC, Intel Xeon).", "r²SCAN+rVV10 elastic constants in VASP, 6 runs (100 atoms): 592 to 1,098 s each on 16 vCPUs (AMD EPYC, Intel Xeon).", "HSE06 levels in VASP, 4 runs (100 atoms): 120 to 210 s each on 16 vCPUs (AMD EPYC, Intel Xeon).", "r²SCAN optical spectrum in VASP, 4 runs (100 atoms): 342 to 619 s each on 16 vCPUs (AMD EPYC, Intel Xeon)."]}